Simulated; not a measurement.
{"formula": "TiCrIr2B2", "space_group": "P-62m", "property": "phonon-limited electrical resistivity", "method": {"name": "An attempt at harmonic phonons and their coupling to each spin's electrons by linear response in PBEsol, without spin–orbit coupling", "program": "dft", "known_error": "It leaves out magnons and disorder of the spins, and in our tests it gave 0.24 to 0.79 times the measured resistivities of seven magnets that are ordered at 300 K, and Fe's current a polarisation of 21%, against 77% measured in a film (arXiv:2412.20531)."}, "notes": ["It's in PBEsol since we don't run r²SCAN's linear response on magnets.", "The remaining notes are on the crystal's structure and ground state.", "r²SCAN puts the magnetic metals Cr, Fe and Co too low in energy beside many of their compounds, so one that has been made can seem unstable, most of all where that element is among its competing phases.", "r²SCAN can give a metal moments that are too large, or that the real one lacks, and can choose the wrong order."], "caution": "Some of these results are doubtful; see the notes after them.", "values": {"resistivity_300K_microohm_cm": null}, "structure": {"cell": {"a": 8.5, "c": 3.246}, "sites": [["Ti", "3f", 0.415, 0, 0], ["Cr", "3f", 0.8244, 0, 0], ["Ir", "6k", 0.1873, 0.7259, 0.5], ["B", "1b", 0, 0, 0.5], ["B", "2c", "1/3", "2/3", 0], ["B", "3g", 0.2035, 0, 0.5]], "relaxed_in": "r²SCAN", "starting_structure": "a calculated one from the Materials Project"}, "ground_state": {"method": "r²SCAN", "program": "dft", "energy_above_hull_meV_per_atom": 46, "magnetic_order": "ferrimagnetic", "kind_of_order_is_decided_in_this_method": false}, "notes_on_the_results": {"notes": ["No value is given. PBEsol loses or turns 88% of its moments, so the response would be of another state than the ground state's. Either state may be the real one.", "In PBEsol it has an imaginary harmonic phonon, of 11.8i meV at q = (0, 0, 0.5) in the reciprocal axes of the cell that is given. In this magnetic order the crystal may distort, or be held by its atoms' own motion, or the functional may be wrong. Over the two modes of that frequency, B has 44% of the atoms' mean square displacement and Ir 41%. That displacement is 57% in the plane of a and b and 43% along c. Of the mean square motion between B and its nearest neighbours (B and Ir), 1% is along the bonds and the rest across them. The run stops at the first phonon past about 2.5i meV, so any that it hadn't reached may be more strongly imaginary.", "The run wasn't on the structure given, but on the one to which it relaxes again in PBEsol.", "The remaining notes are on the crystal's structure and ground state.", "The magnetic order is undecided, since most of the net moment is that of Cr spins, alone or in chains or layers, on which the other spins' couplings largely cancel, and no order was obtained that differs only in that these alternate.", "A non-collinear magnetic order, of which none was calculated, is likely to be lower.", "In its magnetic order, a distortion strains the crystal by up to 0.2% and shifts atoms by up to 0.03 Å, which is averaged out in the structure that is given."]}, "run_times": {"this_property": ["PBEsol single point (18 atoms, 48 k-points, spin-polarised): 22 s on 4 vCPUs (AMD EPYC).", "PBEsol relaxation, 3 runs (18 atoms, spin-polarised): from 51 s (468 k-points, 4 steps) to 1.7 min (192 k-points, 15 steps) on 16 vCPUs (AMD EPYC), summing to 3.6 min.", "PBEsol DFPT electron–phonon coupling with its ground state and Boltzmann resistivity, stopped early after an imaginary phonon (18 atoms, 432 k-points, 16-point q-mesh, spin-polarised): 2.7 h on 60 vCPUs (Intel Xeon).", "Together these used 161 vCPU-hours."]}}